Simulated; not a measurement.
{"formula": "SrY2Te4", "space_group": "P2/m", "property": "large polarons", "method": {"name": "r²SCAN+rVV10, by Fröhlich's model and Feynman's solution of it, from the band masses, the Born charges and the vibrations at Γ, with the response to a field in r²SCAN", "program": "dft", "known_error": "In our tests on six simple semiconductors and halides, the electrons' coupling lay within 20% of the value that follows from measurements in five (listed by Devreese, arXiv:cond-mat/0004497) and was half of it in CuCl (whose measured phonon we took from memory), and holes, edges of d or f bands and compounds of Pb, Bi or Po weren't tested."}, "notes": ["Spin–orbit coupling is left out. Where an edge is made of the levels of Te, other than s levels, it can change that carrier's mass severalfold, and the other values change with the mass.", "Masses are in electron masses, at the polar phonons' energy from each band edge, and α is the Fröhlich coupling. The model leaves out short-range forces, which can trap a carrier whatever its α.", "Here k is in the reciprocal vectors of the cell that is given.", "The remaining notes are on the crystal's structure and ground state.", "Without spin–orbit coupling, a narrow gap in r²SCAN+rVV10 of a compound of Sb, Te, Hg or Tl can be too wide as well as too narrow.", "With spin–orbit coupling a gap in r²SCAN+rVV10 is usually too narrow, so it needn't be nearer the real one than the gap without."], "caution": "Some of these results are doubtful; see the notes after them.", "values": {"electron_frohlich_coupling": 1.23, "electron_polaron_binding_meV": 28, "electron_polaron_mass_m_e": 0.51, "hole_frohlich_coupling": 1.23, "hole_polaron_binding_meV": 27, "hole_polaron_mass_m_e": 0.5, "mean_longitudinal_polar_phonon_meV": 22}, "structure": {"cell": {"a": 7.536, "b": 4.436, "c": 7.993, "beta": 107.76}, "sites": [["Sr", "1a", 0, 0, 0], ["Y", "1f", 0, 0.5, 0.5], ["Y", "1g", 0.5, 0, 0.5], ["Te", "2m", 0.2447, 0, 0.7279], ["Te", "2n", 0.2644, 0.5, 0.2664]], "relaxed_in": "r²SCAN+rVV10", "starting_structure": "a calculated one, made by putting other elements into a structure from the Materials Project or the Crystallography Open Database and relaxing it with the learned potential PET-OMat"}, "ground_state": {"method": "r²SCAN+rVV10", "program": "dft", "energy_above_hull_meV_per_atom": 17, "magnetic_order": "none"}, "notes_on_the_results": {"notes": ["ε∞ is 6.78 and ε₀ is 13.5, and 1/ε∞ − 1/ε₀, as a mean over directions, is 0.0727. The longitudinal polar modes that screen most lie between 20 and 25 meV.", "Electrons, at Γ: the conductivity mass is 0.38, and α uses ⟨√m⟩² = 0.46. Summed over the polar modes, α is 1.23, and with a mean phonon of 22 meV the length √(ħ/2mω) is 19.4 Å. The polaron is bound by 27.5 meV, and its mass is 0.51. With the band's anisotropy, the coupling is taken to add to the polaron's mass as α = 1.52 would in a round band. By direction and band, the masses run from about 0.25 to 2.4 or more, so one mass stands for them only roughly. Another valley at a point near k = (0.5, 0.5, −0.5), 0.11 eV further from the gap, is left out.", "Holes, at Γ: the conductivity mass is 0.38, and α uses ⟨√m⟩² = 0.45. Summed over the polar modes, α is 1.23, and with a mean phonon of 22 meV the length √(ħ/2mω) is 19.7 Å. The polaron is bound by 27.2 meV, and its mass is 0.50. With the band's anisotropy, the coupling is taken to add to the polaron's mass as α = 1.50 would in a round band. By direction and band, the masses run from about 0.18 to 1.0 or more, so one mass stands for them only roughly.", "With so narrow a calculated gap, ε∞ and a light band's mass can be far off, and the polarons' values with them.", "The remaining notes are on the crystal's structure and ground state.", "The crystal lies 17 meV per atom above another structure of this formula, one built by analogy with a form of BaY₂Te₄, in space group Pnma."]}, "run_times": {"this_property": ["r²SCAN+rVV10 finite-difference Γ-point phonons with their ground state (7 atoms, 100 k-points): 35 s on 16 vCPUs (AMD EPYC).", "r²SCAN DFPT permittivity and Born charges with their ground state (7 atoms, 100 k-points, further k-points of its own for the field's response): 84 s on 4 vCPUs (AMD EPYC 9R45).", "r²SCAN+rVV10 single point with band energies (7 atoms, 100 k-points, bands at 105 k-points): 8 s on 16 vCPUs (Intel Xeon).", "r²SCAN+rVV10 single point with band energies, 3 runs (7 atoms, 100 k-points, bands at 16 k-points): 13 to 18 s each on 4 vCPUs (Intel Xeon), summing to 48 s.", "Together these used 20 vCPU-minutes."]}}